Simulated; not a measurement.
{"formula": "ScNi2B2C", "space_group": "I4/mmm", "property": "orbital make-up of the electronic states", "method": {"name": "r²SCAN, with Löwdin's projections of the states", "program": "our DFT code", "known_error": "In our tests on 61 crystals, our DFT code and VASP agreed within 0.05 eV on a centre and 1 point on a share nine times in ten, but another choice of orbitals often changes a share by 10 to 60% of itself, and typically moves a centre by 0.1 eV, or by 0.3 for an early metal's d and 0.7 for a metal's p."}, "notes": ["Our DFT code projects the states on free atoms' orbitals, made orthogonal by Löwdin's method, and our own script averages over energy, so counts and shares are approximate.", "A shell's centre is the mean energy of the middle 80% of its filled states, over all its element's atoms, and its marks are the means around their 10% and 90% points. Its count includes its share of the bonds, so a formally empty shell has one too.", "Energies are from the Fermi level, and states are counted down to −12 eV, or −17 for Sc 3d, B 2p and C 2p. A shell may have gaps between its marks, so its centre is a mean and needn't be a level. Weight in a distant band can pull a mark far out, and the centre too.", "Densities of states are of both spins, and are converged to about 5%, except beside narrow peaks and in dips. Those at the Fermi level are averaged over about 0.1 eV, so beside a steep edge they take in its tail.", "The rest of the states lies in shells that aren't named, such as most elements' outer s, or in no orbital, as between the atoms. Most metals' empty p shells aren't projected on, so their neighbours' counts and shares take in part of that weight.", "The d shell of Sc is wide enough to take in part of the neighbours' states, so its weight in the filled states and at the Fermi level can be too high."], "values": {"filled_shells": {"Sc 3d": {"electrons_per_atom": 1.7, "centre_eV": -3.37, "lower_mark_eV": -9.8, "upper_mark_eV": -0.5}, "Ni 3d": {"electrons_per_atom": 8.8, "centre_eV": -2.79, "lower_mark_eV": -5.1, "upper_mark_eV": -1.4}, "B 2p": {"electrons_per_atom": 2.7, "centre_eV": -5.19, "lower_mark_eV": -9.5, "upper_mark_eV": -2.1}, "C 2p": {"electrons_per_atom": 3.5, "centre_eV": -5.28, "lower_mark_eV": -9.9, "upper_mark_eV": -1.7}}, "states_at_the_fermi_level_per_eV_per_atom": 0.54, "mean_states_per_eV_per_atom_in_ranges_from_the_fermi_level": {"−1.5 to 0 eV": 0.3, "−0.3 to 0 eV": 0.33, "0 to 0.3 eV": 0.62, "0 to 1.5 eV": 0.37}, "shares_at_the_fermi_level_percent": {"Ni 3d": 44, "Sc 3d": 21, "B 2p": 15, "C 2p": 3, "the rest": 16}, "states_at_the_fermi_level_per_eV_per_atom_of_its_element": {"Sc 3d": 0.68, "Ni 3d": 0.72, "B 2p": 0.25, "C 2p": 0.11}}, "structure": {"cell": {"a": 3.363, "c": 10.609}, "sites": [["Sc", "2a", 0, 0, 0], ["Ni", "4d", 0, 0.5, 0.25], ["B", "4e", 0, 0, 0.3605], ["C", "2b", 0, 0, 0.5]], "relaxed_in": "r²SCAN", "starting_structure": "a calculated one, made by putting other elements into a structure from the Materials Project or the Crystallography Open Database and relaxing it with the learned potential PET-OMat"}, "ground_state": {"method": "r²SCAN", "program": "our DFT code", "energy_above_hull_meV_per_atom": 0, "magnetic_order": "none"}, "notes_on_the_results": {"notes": ["Within 1.5 eV of the Fermi level the density of states, per eV and atom and averaged over about 0.1 eV, is highest (0.98) at the lower end of that range. Within 1.5 eV of the Fermi level it is lowest (0.14) at −0.50 eV."]}, "run_times": {"this_property": ["Our DFT code, r²SCAN single point with density of states (6 atoms, 11×11×11 k-mesh, 20×20×20 k-mesh for the density of states): 11 s on 16 vCPUs (AMD EPYC)."]}}